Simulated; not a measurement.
{"formula": "Y4Fe2Ga5", "space_group": "P2/m", "property": "relaxed structure and formation energy", "method": {"name": "r²SCAN", "program": "dft", "known_error": "On magnetic metals in our tests, it missed measured formation enthalpies by 0.08 eV per atom and volumes by 2% on average. Its competing phases and elements may have used any of our builds. Put on one zero, their energies agreed within 0.13 meV per atom in nine of ten, but about one magnetic run in fifty ended in another state."}, "notes": ["The hull is built from a list of measured and predicted phases of these elements, in the same method. Most of those were relaxed by a learned potential and then loosely by DFT, which in a few left the potential's cell as it was.", "In our tests the cohesive energies of 22 transition metals missed by 0.4 eV per atom on average, and a compound carries its elements' errors in proportion.", "The states at the Fermi level are averaged over about 0.1 eV.", "A label such as Y1 counts that element's sites, in the structure's order.", "The formation energy is relative to hcp Y (ferromagnetic in r²SCAN, unlike the real metal; the moments lower that metal by about 40 meV per Y atom), ferromagnetic bcc Fe and α-Ga.", "Our list of phases has no other structure of this formula, so none was compared.", "r²SCAN puts the magnetic metals Cr, Fe and Co too low in energy beside many of their compounds, so one that has been made can seem unstable, most of all where that element is among its competing phases. In our tests, the formation energies of CoSb, Co₂P, Zr₂Co, HfCo₂, FeGe, FeSi and Cr₃Si lay about 0.1 to 0.2 eV per atom above measured ones, but those of Pt's alloys with Cr or Fe (CrPt₃, FePt, FePt₃ and Fe₃Pt) lay about as far below.", "r²SCAN can give a metal moments that are too large, or that the real one lacks, and can choose the wrong order."], "caution": "Some of these results are doubtful; see the notes after them.", "structure": {"cell": {"a": 6.839, "b": 4.286, "c": 7.958, "beta": 87.96}, "sites": [["Y", "2m", 0.2396, 0, 0.6229], ["Y", "2m", 0.2833, 0, 0.1458], ["Fe", "2n", 0.4457, 0.5, 0.3758], ["Ga", "1b", 0, 0.5, 0], ["Ga", "2n", 0.092, 0.5, 0.3608], ["Ga", "2n", 0.3655, 0.5, 0.8844]], "relaxed_in": "r²SCAN", "before_relaxation": {"source": "a guess, made by putting other elements into a known structure and scaling its cell", "space_group": "P2/m", "cell": {"a": 7.282, "b": 3.452, "c": 9.04, "beta": 94.55}, "sites": [["Y", "2m", 0.2835, 0, 0.5608], ["Y", "2m", 0.3216, 0, 0.1528], ["Fe", "2n", 0.4304, 0.5, 0.3694], ["Ga", "1b", 0, 0.5, 0], ["Ga", "2n", 0.0496, 0.5, 0.3274], ["Ga", "2n", 0.3323, 0.5, 0.8502]]}}, "values": {"formation_energy_eV_per_atom": -0.391, "energy_above_hull_meV_per_atom": 237, "cohesive_energy_eV_per_atom": 4.03, "band_gap_eV": 0.0, "states_at_fermi_level_per_eV_per_atom": 0.57, "unenhanced_sommerfeld_coefficient_mJ_per_K2_per_mol_of_atoms": 1.34, "density_g_per_cm3": 5.81, "volume_Å3_per_atom": 21.19, "magnetic_order": "antiferromagnetic", "kind_of_order_is_decided_in_this_method": true, "net_moment_μB_per_formula_unit": 0.0, "dimensions_of_bonding": 3, "is_polar": false, "nearest_neighbours_Å": {"Fe–Fe": 2.14, "Fe–Ga": 2.4, "Ga–Ga": 2.51, "Y–Ga": 3.01, "Y–Fe": 3.04}, "neighbours": {"Y1": "4 Fe (2 at 3.04 and 2 at 3.20 Å) and 6 Ga (2 at 3.12, 2 at 3.13 and 2 at 3.18 Å)", "Y2": "8 Ga at 3.01 to 3.22 Å, 2 Fe at 3.05 Å and 3 Y (1 at 3.70 and 2 at 3.80 Å)", "Fe": "1 Fe at 2.14 Å, 2 Ga at 2.40 and 2.43 Å and 6 Y (2 at 3.04, 2 at 3.05 and 2 at 3.20 Å)", "Ga1": "4 Ga (2 at 2.63 and 2 at 2.96 Å, the nearest two 180° apart) and 4 Y at 3.14 Å", "Ga2": "1 Fe at 2.43 Å, 2 Ga at 2.51 and 2.96 Å and 6 Y (2 at 3.01, 2 at 3.12 and 2 at 3.18 Å)", "Ga3": "1 Fe at 2.40 Å, 2 Ga at 2.63 and 2.65 Å and 6 Y (2 at 3.03, 2 at 3.13 and 2 at 3.22 Å)"}, "lowest_mixture_of_other_formulas": [{"formula": "YGa", "space_group": "Cmcm", "share_of_atoms": 0.545, "formation_energy_eV_per_atom": -0.764, "structure_is_from": "the Materials Project"}, {"formula": "YGa2", "space_group": "P6/mmm", "share_of_atoms": 0.273, "formation_energy_eV_per_atom": -0.773, "structure_is_from": "the Materials Project"}, {"formula": "Fe", "share_of_atoms": 0.182}], "energy_above_that_mixture_meV_per_atom": 237}, "notes_on_the_results": {"notes": ["DFT reaches this structure both by itself and after a learned potential has taken the relaxation's first steps. No distortion of lower symmetry was looked for, except any that an order of spins or orbitals brings, so the crystal may be unstable against one.", "The crystal's relaxation moved far from the starting structure."]}, "run_times": {"relaxation_and_ground_state": ["The learned potential PET-OMat, first guess at the structure, which DFT may not use (11 atoms): 14 s on 4 vCPUs (AMD EPYC).", "r²SCAN single point, 4 runs (11 atoms): from 19 s (40 k-points, spin-polarised) to 36 s (48 k-points, spin-polarised) on 4 vCPUs (AMD EPYC), summing to 1.7 min.", "r²SCAN single point, 67 runs (spin-polarised): from 10 s (11 atoms, 216 k-points, light settings) to 62 s (22 atoms, 112 k-points, light settings) on 16 vCPUs, summing to 26 min.", "r²SCAN relaxation, 14 runs: from 12 s (11 atoms, 72 k-points, spin-polarised, 5 steps) to 81 s (22 atoms, 90 k-points, spin-polarised, 12 steps) on 16 vCPUs (AMD EPYC), summing to 9.2 min.", "r²SCAN single point with band energies (22 atoms, 180 k-points, bands at 166 k-points, spin-polarised): 75 s on 16 vCPUs (AMD EPYC).", "Together these used 9.9 vCPU-hours."]}}